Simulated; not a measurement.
{"formula": "RbAsBr4", "space_group": "Cmcm", "property": "band gap", "method": {"name": "HSE06, without phonons or spin–orbit coupling, but for the values that name the coupling", "program": "dft", "known_error": "In our tests on 150 semiconductors to which it gave 1 to 4 eV, HSE06 missed the measured gap by 0.3 eV on average, and was up to about 1 eV too narrow in ionic ones."}, "notes": ["HSE06's band edges were sought on its k-mesh, at points where the ground state's bands lie at or near their edges, and where its own levels pointed to a narrower gap. So a place that symmetry doesn't fix is usually taken from those bands, and is only rough.", "Coordinates of k are in the reciprocal axes of the conventional cell."], "values": {"band_gap_eV": 1.05, "gap_type": "indirect", "valence_top_at": "near k = (0.5, 0.39, 0.26)", "conduction_bottom_at": "zone-boundary point k = (0.5, 0.5, 0)", "least_direct_gap_eV": 1.11, "least_direct_gap_at": "near k = (0.51, 0.26, 0.15)", "band_gap_with_spin_orbit_eV": 1.01}, "structure": {"cell": {"a": 5.27, "b": 20.567, "c": 7.46}, "sites": [["Rb", "4c", 0, 0.4128, 0.25], ["As", "4c", 0, 0.1072, 0.25], ["Br", "4a", 0, 0, 0], ["Br", "4c", 0, 0.591, 0.25], ["Br", "8f", 0, 0.1844, 0.0036]], "relaxed_in": "r²SCAN+rVV10", "starting_structure": "a calculated one from the Alexandria database"}, "ground_state": {"method": "r²SCAN+rVV10", "program": "dft", "energy_above_hull_meV_per_atom": 54, "band_gap_eV": 0.72, "magnetic_order": "none"}, "notes_on_the_results": {"notes": ["At their nearest, the two edges' k-points lie 0.22 Å⁻¹ apart.", "The gap with spin–orbit coupling is HSE06's, less the 0.04 eV that the coupling takes from the gap in r²SCAN on this structure."]}, "run_times": {"this_property": ["HSE06 single point with band energies (12 atoms, 48 k-points, bands at 2 k-points): 30 s on 32 vCPUs (Intel Xeon).", "r²SCAN single point, 2 runs (12 atoms): 18 s (36 k-points) and 21 s (135 k-points) on 4 vCPUs (Intel Xeon).", "r²SCAN single point with band energies (12 atoms, 36 k-points, bands at 50 k-points): 6 s on 16 vCPUs (Intel Xeon).", "r²SCAN single point with band energies, 4 runs (12 atoms, 36 k-points): from 17 s (bands at 13 k-points) to 19 s (bands at 8 k-points) on 4 vCPUs (Intel Xeon), summing to 73 s.", "r²SCAN+SOC single point with band energies (12 atoms, 36 k-points, with a search for the band edges over many further k-points): 19 s on 16 vCPUs (Intel Xeon).", "Together these used 30 vCPU-minutes.", "Of these, the runs added for a study of the band edges with spin–orbit coupling (methods run: r²SCAN, r²SCAN+SOC) used 14 vCPU-minutes.", "A calculation may also rest on runs that weren't added for it."]}}